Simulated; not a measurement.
{"formula": "VO(PO4)", "space_group": "P4/n", "property": "point defect", "of": {"defect": "N on O's site", "site": ["O", "2c", 0.25, 0.25, 0.7458]}, "method": {"name": "r²SCAN+rVV10 supercell at one k-point, searched from several starting structures in PBEsol, corrected for its size, and set against HSE06's band edges", "program": "VASP 6.6.1, with our DFT code for the band edges and the permittivity, and pydefect 0.10.1 for the correction", "known_error": "Twenty-four acceptors' levels were 0.26 eV from measured ones on average, and mostly too deep; formation energies were 0.5 eV off for Schottky and Frenkel pairs, nearly all in halides, and a like calculation of neutral oxygen vacancies was 0.8 eV off."}, "notes": ["Charges from +3 to −1 were calculated, in a supercell of 84 atoms whose images lie 9.7 Å apart. There, at one mean-value k-point, away from Γ, VASP relaxed 19 defect structures with PBEsol, and then, with r²SCAN+rVV10, the best at each charge that the defect held. A relaxation stops, often at its first step in the second functional, once it is predicted to gain under 4 meV more in the first or 8 meV in the second, and that gain is counted. One that runs out of steps may have up to 50 meV left. The size correction (after Kumagai and Oba) uses a static permittivity of 3.8 to 18.3 by axis. Of two sites it is on the one that is lowest at a charge of −1, by 0.27 eV in PBEsol. Its other charges were started only there, and on another site its levels may differ.", "N₂ and O₂ are taken as no richer than at 1000 K and 1 bar, and all else is at 0 K.", "Its structure at a charge of +1 isn't described here, and may differ by bonds that are broken or made. No charge more positive than +3 was calculated, though it may reach one, so a level may be missing, and the formation energy too high. Only the nearest neighbours are listed, so longer bonds may be left out. In such a compound of V, HSE06's gap may be too wide as well as too narrow, and the levels' depths err with it. The edges' error also passes into the formation energies of charged states, and of those with a shallow or localised carrier.", "The remaining notes are on the crystal's structure and ground state.", "The gap in r²SCAN+rVV10 is typically 20 to 30% too narrow, by our tests."], "caution": "Some of these results are doubtful; see the notes after them.", "structure": {"origin_choice": 2, "cell": {"a": 6.16, "c": 4.156}, "sites": [["V", "2c", 0.25, 0.25, 0.1235], ["P", "2a", 0.25, 0.75, 0], ["O", "2c", 0.25, 0.25, 0.7458], ["O", "8g", 0.0486, 0.7272, 0.7845]], "relaxed_in": "r²SCAN+rVV10", "starting_structure": "a calculated one from the Materials Project"}, "values": {"host_band_gap_eV": 3.1, "stable_charges": null, "transition_levels": [{"charges": "+3/+2", "above_valence_band_eV": null, "below_conduction_band_eV": null}, {"charges": "+2/+1", "above_valence_band_eV": null, "below_conduction_band_eV": null}, {"charges": "+1/0", "above_valence_band_eV": null, "below_conduction_band_eV": null}, {"charges": "0/-1", "above_valence_band_eV": 1.22, "below_conduction_band_eV": 1.88}], "formation_energy_with_fermi_level_at_valence_band_top_eV": {"+3": null, "+2": null, "+1": null, "0": 4.26, "-1": 5.47}, "formation_energy_with_fermi_level_in_mid_gap_eV": null, "growth_for_these_energies": {"favours_the_defect": "most", "chemical_potentials_from_elements_at_0_K_eV": {"N": -1.03, "O": -1.58}, "in_equilibrium_with": ["N₂ gas at 1000 K and 1 bar", "solid VP₂O₇ from Alexandria", "solid V₄O₅(PO₄)₂ from the Materials Project"]}, "unpaired_electrons": {"+3": null, "+2": null, "+1": null, "0": 1, "-1": 0}, "capture_of_a_carrier": {"charge_before": 0, "captures": "electron", "zero_phonon_line_eV": 1.88, "relaxation_energy_eV": null, "mean_phonon_energy_meV": null, "huang_rhys_factor": null, "classical_barrier_to_nonradiative_capture_eV": null, "emission_peak_if_radiative_eV": null, "emission_width_at_300_K_eV": null}}, "ground_state": {"method": "r²SCAN+rVV10", "program": "our DFT code", "energy_above_hull_meV_per_atom": 21, "magnetic_order": "none"}, "notes_on_the_results": {"notes": ["Aligned by the mean electrostatic potential, HSE06's valence-band top lies 0.73 eV below r²SCAN+rVV10's, and its conduction-band bottom 0.56 eV above r²SCAN+rVV10's, whose gap is 1.81 eV with the supercell's settings. Unless it is said below, a deep level stays put while those edges move, so its depth changes by that edge's shift.", "At a charge of −1, it has 1 V at 1.60 Å, where O had 1 V at 1.57 Å. At a charge of 0, with one unpaired electron and 57% of the atoms' spin on one N, it has 1 V at 1.69 Å, where O had 1 V at 1.57 Å. At a charge of +2, with one unpaired electron and 60% of the atoms' spin on one N, it has 1 O at 1.35 Å, where O had 1 V at 1.57 Å (of which 1 V is now 1.88 Å away), and lies 1.1 Å off the site, and one V atom has moved 0.7 Å away from the defect's site. At a charge of +3, it has 2 O at 1.40 to 1.48 Å, where O had 1 V at 1.57 Å (of which 1 V is now 1.90 Å away), and lies 1.6 Å off the site, and one V atom has moved 1.1 Å away from the defect's site.", "At a charge of 0 the defect can capture an electron from the conduction-band bottom, which frees 1.88 eV. The energy that the atoms then give to phonons is uncertain, since before they move the captured carrier may lie partly in a band, so it isn't given, and nor is what follows from it. Any error in HSE06's gap passes into these energies. The electron is taken from its band's edge, though by this method it first traps itself in this crystal, by 0.54 eV, which would lower the zero-phonon line by as much.", "Where this defect's charge is +3, an atom has left its site, or a carrier lies some way off, so the defect has no clear centre. The size correction's point charge is then put at whichever of several places, among the defect's parts, makes the correction largest. One point charge describes so extended a defect only roughly, so that energy and its levels are less sure.", "The closed shell at a charge of +1 came out unstable beside a stable open one, from whose structure it wasn't started. So a lower form or spin of it may have been missed, and its energy and levels aren't settled. That charge may be the lowest in mid-gap, so the energy there isn't settled.", "These numbers aren't settled, and are only for information. In mid-gap the formation energy came out at 3.92 eV.", "At one or more charges, the potentials at the distant atoms, on which the correction for the supercell's size is aligned, disagree among themselves. So that correction is unusually uncertain there, and the values that it's likeliest to spoil aren't given.", "With two or more holes, this defect may have a lower structure than the search found, since the atoms around it can then bond or move in more ways than were tried. So the values that this is likeliest to change aren't given, and the others are for the structures that were found.", "The remaining notes are on the crystal's structure and ground state.", "The crystal lies 21 meV per atom above another structure of this formula, one from the Materials Project in space group P4/n too but with its atoms arranged differently."]}, "run_times": {"this_property": ["Our DFT code, r²SCAN single point, 2 runs (14 atoms): 7 s (54 k-points) and 11 s (216 k-points) on 4 vCPUs (AMD EPYC).", "Our DFT code, r²SCAN single point with band energies, 3 runs (14 atoms): from 6 s (54 k-points, bands at 6 k-points) to 12 s (54 k-points, bands at 67 k-points) on 4 vCPUs (AMD EPYC), summing to 28 s.", "Our DFT code, HSE06 single point with band energies (14 atoms, 54 k-points, bands at 1 k-point): 34 s on 16 vCPUs (AMD EPYC).", "Our DFT code, r²SCAN DFPT Γ-point phonons, permittivity and Born charges with their ground state (14 atoms, 90 k-points, further k-points of its own for the field's response): 34 s on 16 vCPUs (AMD EPYC).", "pydefect, finite-size charge corrections, 22 runs: 2 to 3 s each on 4 vCPUs (Intel Xeon), summing to 48 s.", "Its runs, timed or not, include those on the perfect crystal, and any on an element, but not those behind its hull of competing phases."]}}